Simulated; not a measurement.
{"formula": "TlNdSe2", "space_group": "R-3m", "property": "Seebeck coefficient against doping and temperature", "of": {"carriers": "holes"}, "method": {"name": "Boltzmann equation at a constant relaxation time, on r²SCAN's bands with spin–orbit coupling and without rVV10", "program": "VASP 6.6.1 and BoltzTraP2 26.3.1", "known_error": "In our only tests with gaps over 1 eV in r²SCAN, on three oxides and TiCoSb, whose gaps reach 2.2 eV, it fell short of all 14 measured coefficients, typically by a third."}, "notes": ["The bands are VASP's, with its own PAW files, since our DFT code can't give spin–orbit coupling with the PAW files that we made to hold 4f in the core. So their gap without the coupling can differ from the ground state's.", "BoltzTraP2 interpolated the bands from 405 k-points that symmetry leaves distinct, and misses further points near the edges by about 1 meV.", "Each mass is that of one parabolic band with as many holes and the same conductivity or Seebeck coefficient.", "The values without an axis are for grains of all orientations side by side.", "While one sign of carrier conducts, the coefficient depends on how the relaxation time changes with energy, and not on its length. The second set of values has scattering in proportion to the density of states, which in doped crystals missed measurements by more, nearly always falling short, and sometimes had the wrong sign.", "Doping only moves the Fermi level in the static crystal's bands, which is crude at 10²¹ per cm³. Phonon drag and polarons are left out, and whether the crystal can be so doped or so heated isn't calculated.", "The remaining notes are on the crystal's structure and ground state.", "Nd is calculated as trivalent, with its 4f electrons held in the core, so their moment and levels are left out. Its PAW file is pslibrary's, regenerated with an added f projector that was set by agreement with VASP.", "The gap in r²SCAN+rVV10 is typically 20 to 30% too narrow, by our tests.", "The ground state's values with spin–orbit coupling are our DFT code's without it, plus the changes that VASP finds in r²SCAN, since our DFT code can't add it with our PAW files that hold 4f electrons in the core."], "caution": "Some of these results are doubtful; see the notes after them.", "structure": {"cell": {"a": 4.277, "c": 23}, "sites": [["Tl", "3a", 0, 0, 0], ["Nd", "3b", 0, 0, 0.5], ["Se", "6c", 0, 0, 0.2379]], "relaxed_in": "r²SCAN+rVV10", "starting_structure": "a calculated one from the Materials Project"}, "values": {"net_doping_per_cm3": [1e+18, 1e+19, 1e+20, 1e+21], "seebeck_coefficient_microvolt_per_K": {"300 K": [332, 151, 45, null], "600 K": [426, 235, 88, null], "900 K": [486, 292, 128, null]}, "seebeck_coefficient_with_scattering_by_density_of_states_microvolt_per_K": {"300 K": [279, 107, 18, null], "600 K": [367, 179, 41, null], "900 K": [420, 227, 66, null]}, "seebeck_coefficient_by_axis_microvolt_per_K": {"a": {"300 K": [332, 152, 47, null], "600 K": [428, 238, 92, null], "900 K": [490, 297, 134, null]}, "c": {"300 K": [331, 150, 43, null], "600 K": [424, 232, 84, null], "900 K": [481, 287, 122, null]}}, "conductivity_over_relaxation_time_1e18_per_ohm_m_s": {"300 K": [0.099, 0.95, 7.8, null], "600 K": [0.09, 0.88, 7.5, null], "900 K": [0.083, 0.81, 7.2, null]}, "conductivity_over_relaxation_time_by_axis_1e18_per_ohm_m_s": {"a": {"300 K": [0.076, 0.74, 6.2, null], "600 K": [0.071, 0.69, 6.1, null], "900 K": [0.066, 0.65, 5.8, null]}, "c": {"300 K": [0.14, 1.4, 11, null], "600 K": [0.13, 1.3, 10, null], "900 K": [0.12, 1.1, 9.8, null]}}, "undoped_seebeck_coefficient_microvolt_per_K": {"900 K": 290}, "undoped_seebeck_coefficient_with_scattering_by_density_of_states_microvolt_per_K": {"900 K": 734}, "undoped_seebeck_coefficient_by_axis_microvolt_per_K": {"a": {"900 K": 29}, "c": {"900 K": 784}}, "undoped_conductivity_over_relaxation_time_1e18_per_ohm_m_s": {"900 K": 0.0021}, "undoped_conductivity_over_relaxation_time_by_axis_1e18_per_ohm_m_s": {"a": {"900 K": 0.0021}, "c": {"900 K": 0.0022}}, "undoped_carriers_of_each_sign_per_cm3": {"900 K": 1.9e+16}, "fermi_level_below_the_valence_band_top_eV": {"300 K": [-0.03, 0.05, 0.24, null], "600 K": [-0.13, 0.01, 0.22, null], "900 K": [-0.24, -0.06, 0.2, null]}, "conductivity_mass_in_electron_masses": {"300 K": [0.29, 0.3, 0.36, null], "600 K": [0.31, 0.32, 0.38, null], "900 K": [0.34, 0.35, 0.39, null]}, "seebeck_mass_in_electron_masses": {"300 K": [0.28, 0.29, 0.33, null], "600 K": [0.3, 0.3, 0.34, null], "900 K": [0.32, 0.32, 0.35, null]}, "highest_power_factor_over_relaxation_time_1e10_W_per_m_K2_s": {"300 K": 2.2, "600 K": 6.2, "900 K": 13}, "doping_at_that_power_factor_per_cm3": {"300 K": 1e+19, "600 K": 4e+19, "900 K": 4e+20}, "seebeck_coefficient_at_that_power_factor_microvolt_per_K": {"300 K": 136, "600 K": 130, "900 K": 72}, "with_a_coefficient_of_at_least_100_microvolt_per_K": {"highest_power_factor_over_relaxation_time_1e10_W_per_m_K2_s": {"900 K": 12}, "doping_at_that_power_factor_per_cm3": {"900 K": 2e+20}, "seebeck_coefficient_at_that_power_factor_microvolt_per_K": {"900 K": 101}}, "gap_of_these_bands_eV": 1.36}, "ground_state": {"method": "r²SCAN+rVV10", "program": "our DFT code", "energy_above_hull_meV_per_atom": 0, "magnetic_order_without_4f_moments": "none"}, "notes_on_the_results": {"notes": ["The bands have a gap of 1.36 eV, against a gap of 1.39 eV without spin–orbit coupling. The 4f electrons of Nd are held in the core. That leaves out their moments, which would scatter the carriers, and their levels, which may lie in the gap and trap them.", "Within 0.3 eV of their top, the valence bands have maxima at the zone-boundary point k = (0, 0, 1.5) (one valley). Here k is in the reciprocal axes of the conventional cell. Valleys with a barrier of under 15 meV between them count as one.", "The undoped values hang on the gap, and the coefficient above all on the assumption that electrons and holes have the same relaxation time. At 900 K they hold only for a perfect crystal, since a real one's defects can outnumber so few carriers. At 300 and 600 K the gap is too wide for the sums to give them.", "A null Seebeck coefficient at one doping is where the Fermi level would lie over 0.5 eV beyond the gap, which wasn't calculated.", "The highest power factor is sought among the dopings of 10¹⁷ to 10²¹ per cm³ that give the coefficient the carriers' own sign, and leave the Fermi level within 0.5 eV of the gap. At 900 K it is still rising at one of those limits. At 900 K its coefficient is under 100 μV/K in size, so the carriers' own conduction of heat would leave a poor thermoelectric."]}, "run_times": {"this_property": ["VASP, r²SCAN single point, 2 runs (4 atoms): 14 s (49 k-points, light settings) and 61 s (196 k-points) on 4 vCPUs.", "VASP, r²SCAN single point with band energies (4 atoms, 81 k-points, bands at 101 k-points): 99 s on 4 vCPUs (AMD EPYC).", "VASP, r²SCAN+SOC single point with band energies, 3 runs (4 atoms, 81 k-points): from 3.2 min (bands at 48 k-points) to 9.8 min (bands at 239 k-points) on 16 vCPUs (AMD EPYC), summing to 18 min.", "BoltzTraP2, band interpolation and Boltzmann transport (4 atoms, 5 bands, 405 irreducible k-points): 5 s on 4 vCPUs (AMD EPYC).", "BoltzTraP2, band interpolation and search for valleys (4 atoms, 5 bands, 405 irreducible k-points): 4 s on 4 vCPUs (AMD EPYC).", "Together these used 5.1 vCPU-hours."]}}